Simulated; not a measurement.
{"formula": "Y2Fe3", "space_group": "Cmce", "property": "magnetic ground state among collinear orders", "method": {"name": "r²SCAN", "program": "dft", "known_error": "On metals of V to Ni other than oxides and halides in our tests, it told rightly whether a magnet has a net moment or is an antiferromagnet in 82 of 96, made strong magnets' net moments 14% too large on average, and gave moments to 13 of 22 that have no magnetic order. Its competing phases and elements may have used any of our builds. Put on one zero, their energies agreed within 0.13 meV per atom in nine of ten, but about one magnetic run in fifty ended in another state."}, "notes": ["The moments are spins alone, and a site's is that within a sphere whose radius is about 0.4 of its atom's shortest bond.", "A label such as Fe1 counts that element's sites, in the structure's order.", "r²SCAN puts the magnetic metals Cr, Fe and Co too low in energy beside many of their compounds, so one that has been made can seem unstable, most of all where that element is among its competing phases.", "Plain r²SCAN's moments in the antiferromagnetic metals that we tested were about right where the measured ones are large, but 1 to 2 μB too high where those are about 2 μB or less. Plain r²SCAN also gives moments, small or large, to many metals that have no magnetic order."], "caution": "Some of these results are doubtful; see the notes after them.", "structure": {"cell": {"a": 4.958, "b": 9.961, "c": 7.711}, "sites": [["Y", "8f", 0, 0.1549, 0.4044], ["Fe", "4a", 0, 0, 0], ["Fe", "8e", 0.25, 0.4137, 0.25]], "relaxed_in": "r²SCAN", "starting_structure": "a calculated one from the Open Quantum Materials Database"}, "values": {"magnetic_order": "antiferromagnetic", "kind_of_order_is_decided_in_this_method": true, "net_moment_μB_per_formula_unit": 0.0, "site_moments_μB": {"Y": [0.24, -0.24], "Fe1": [2.48, -2.48], "Fe2": [2.55, -2.55]}, "list_of_orders": [{"order": "the ground state's order (spins opposed in none of the Fe1–Fe2 pairs at 2.43 Å, all at 4.72 Å and all of the Fe2–Fe2 pairs at 4.97 Å)", "energy_meV_per_magnetic_atom": -12.7}, {"order": "parallel spins", "energy_meV_per_magnetic_atom": 0}, {"order": "spins opposed in half of the Fe1–Fe2 pairs at 2.43 Å, half at 4.72 Å and none of the Fe2–Fe2 pairs at 4.97 Å", "energy_meV_per_magnetic_atom": 101}, {"order": "spins opposed in all of the Fe1–Fe2 pairs at 2.43 Å, none at 4.72 Å and all of the Fe2–Fe2 pairs at 4.97 Å", "energy_meV_per_magnetic_atom": 271}]}, "ground_state": {"method": "r²SCAN", "program": "dft", "energy_above_hull_meV_per_atom": 110}, "notes_on_the_results": {"notes": ["By their coarse meshes of k-points, the list's energies can be several meV off.", "Spins are parallel out to 4.58 Å, and opposed in all of the Fe1–Fe2 pairs at 4.71 Å and in none of the Fe2–Fe2 pairs at 4.90 Å.", "This is the lowest state found from 20 collinear starts. The list's distances and energies, per Fe, are from rougher runs with fewer k-points, on the structure relaxed from parallel spins. With the two compared states relaxed and with the full k-points, this state lies 24 meV per Fe below parallel spins. The list leaves out further states, from +102 up."]}}